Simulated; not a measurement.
{"formula": "TiCoPd", "space_group": "C2/m", "property": "plasma frequency and Fermi velocity", "method": {"name": "r²SCAN", "program": "The DFT code and BoltzTraP2 26.3.1", "known_error": "In our tests on 28 metals, its plasma frequencies missed the measured ones by 13% in the median and were mostly too high, most of all in the magnets Fe and FeSn, at 1.7 and 2.6 times the measured."}, "notes": ["BoltzTraP2 interpolated the bands from 2998 irreducible k-points. The sums over the Fermi surface are at 300 K, without spin–orbit coupling. The plasma frequency is Drude's, unscreened. All electrons are taken to have one mean free path λ, which isn't calculated. Correlations that make electrons heavier are left out.", "These are the figures of the magnetic order that is given, and can change much with that order.", "The remaining notes are on the crystal's structure and ground state.", "r²SCAN puts the magnetic metals Cr, Fe and Co too low in energy beside many of their compounds, so one that has been made can seem unstable, most of all where that element is among its competing phases.", "r²SCAN can give a metal moments that are too large, or that the real one lacks, and can choose the wrong order."], "structure": {"cell": {"a": 9.137, "b": 3.004, "c": 6.483, "beta": 110.48}, "sites": [["Ti", "4i", 0.0172, 0, 0.2419], ["Co", "4i", 0.3397, 0, 0.9539], ["Pd", "4i", 0.3329, 0, 0.389]], "relaxed_in": "r²SCAN", "starting_structure": "a calculated one from the Alexandria database"}, "values": {"plasma_frequency_eV": 2.31, "rms_fermi_velocity_1e5_m_per_s": 2.04, "resistivity_times_mean_free_path_1e-16_ohm_m2": 21.2, "lowest_plasma_frequency_eV": 2.06, "highest_plasma_frequency_eV": 2.52, "resistivity_times_mean_free_path_along_best_axis_1e-16_ohm_m2": 18.1, "resistivity_times_mean_free_path_along_worst_axis_1e-16_ohm_m2": 29.0}, "ground_state": {"method": "r²SCAN", "program": "dft", "energy_above_hull_meV_per_atom": 51, "magnetic_order": "antiferromagnetic"}, "notes_on_the_results": {"notes": ["The plasma frequency is 2.52 eV at 15° from [101], 2.34 along b and 2.06 at 6° from [10−1], with a root mean square of 2.31. On their own k-mesh, these sums have 0.68 states per eV and atom at the Fermi level.", "The resistivity times λ is 18.1 × 10⁻¹⁶ Ω m² along b, 19.4 at 21° from [101] and 29.0 along [10−1], with a harmonic mean of 21.2."]}, "run_times": {"this_property": ["r²SCAN single point with band energies, 14 runs (12 atoms, 576 k-points, spin-polarised): from 31 s (bands at 128 k-points) to 79 s (bands at 429 k-points) on 16 vCPUs (AMD EPYC), summing to 14 min.", "BoltzTraP2, band interpolation and Boltzmann transport, 4 runs (12 atoms, 14 bands): from 3 s (128 irreducible k-points) to 41 s (2,998 irreducible k-points) on 4 vCPUs (AMD EPYC), summing to 54 s.", "Together these used 3.7 vCPU-hours."]}}